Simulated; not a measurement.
{"formula": "MnTiO3", "space_group": "R-3", "property": "the gap in a hybrid made for molecules, with unscreened exchange at long range", "method": {"name": "a long-range corrected hybrid, starting from the crystal as relaxed in r²SCAN+U (U = 1.7 eV on Mn and 1.4 eV on Ti)", "program": "dft", "settings": {"hybrid": "CAM-B3LYP"}, "run_in": "CAM-B3LYP", "as_run": ["The DFT code calculated the crystal as relaxed in r²SCAN+U, with no atom moved and in its magnetic order, in CAM-B3LYP, which has 19% exact exchange at short range and 65% at long range, with parameters fitted to molecules."], "in_general": "CAM-B3LYP (Yanai et al., 2004) and LC-ωPBE (Vydrov and Scuseria, 2006) lack a crystal's screening. Spin–orbit coupling and zero-point motion are left out. Allowing for those, in our tests CAM-B3LYP's gaps were 1 to 3 eV too wide in semiconductors and main-group oxides, and LC-ωPBE's 4 to 5, reaching 5 and 7 with partly filled d shells. CAM-B3LYP was within about 1 eV in alkali halides and alkaline-earth fluorides. The DFT code gives the levels and the moments. Our own scripts find the band edges, taking levels between the k-mesh's points from a like hybrid of shorter range."}, "notes": ["The DFT code calculated the crystal as relaxed in r²SCAN+U, with no atom moved and in its magnetic order, in CAM-B3LYP, which has 19% exact exchange at short range and 65% at long range, with parameters fitted to molecules."], "structure": {"cell": {"a": 5.143, "c": 14.29}, "sites": [["Mn", "6c", 0, 0, 0.1408], ["Ti", "6c", 0, 0, 0.3525], ["O", "18f", 0.015, 0.3775, 0.9227]], "relaxed_in": "r²SCAN+U (U = 1.7 eV on Mn and 1.4 eV on Ti)", "starting_structure": "a measured one from the Crystallography Open Database"}, "values": {"band_gap_by_CAM-B3LYP_in_eV": 6.67}, "notes_on_the_results": {"notes": ["Band gap (CAM-B3LYP): 6.67 eV, indirect, from a point near k = (0.43, −0.03, 0.73) to a point near k = (0.09, 0.39, 0.54). The least direct gap is 6.73 eV, at a point near k = (0.08, 0.4, 0.08). r²SCAN+U's own gap is 2.64 eV, and its least direct gap is 2.69 eV. Here k is in the reciprocal axes of the conventional cell.", "Moments in CAM-B3LYP: Mn 4.18 (4.15 before) μB, with a net moment of 0.00 μB per formula unit."]}, "run_times": {"this_calculation": ["CAM-B3LYP single point (10 atoms, 4×4×4 k-mesh, spin-polarised): 31 s on 16 vCPUs (Intel Xeon).", "The DFT code, double-range-separated hybrid single point with band energies (10 atoms, 4×4×4 k-mesh, bands at 3 k-points, spin-polarised): 42 s on 16 vCPUs (Intel Xeon).", "Together these used 19 vCPU-minutes."]}}